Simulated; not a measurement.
{"formula": "Y4Al4O11", "space_group": "Pm", "property": "band gap", "method": {"name": "HSE06, without phonons or spin–orbit coupling, but for the values that name the coupling", "program": "dft", "known_error": "In our tests on 150 semiconductors to which it gave 1 to 4 eV, HSE06 missed the measured gap by 0.3 eV on average, and was up to about 1 eV too narrow in ionic ones."}, "notes": ["Coordinates of k are in the reciprocal axes of the conventional cell."], "values": {"band_gap_eV": 2.81, "gap_type": "indirect", "valence_top_at": "zone-boundary point k = (0.5, 0.5, −0.5)", "conduction_bottom_at": "zone-boundary point k = (0.5, 0, −0.5)", "least_direct_gap_eV": 2.89, "least_direct_gap_at": "zone-boundary point k = (0.5, 0.5, −0.5)", "band_gap_with_spin_orbit_eV": 2.81}, "structure": {"cell": {"a": 5.176, "b": 7.346, "c": 5.321, "beta": 90.16}, "sites": [["Y", "1a", 0, 0, 0], ["Y", "1a", 0.4789, 0, 0.5011], ["Y", "1b", 0.4996, 0.5, 0.6038], ["Y", "1b", 0.9801, 0.5, 0.1088], ["Al", "2c", 0.4905, 0.2509, 0.0527], ["Al", "2c", 0.9896, 0.2525, 0.554], ["O", "1a", 0.571, 0, 0.075], ["O", "1a", 0.9085, 0, 0.5735], ["O", "1b", 0.4084, 0.5, 0.0314], ["O", "2c", 0.1967, 0.2087, 0.2599], ["O", "2c", 0.2845, 0.208, 0.7585], ["O", "2c", 0.6969, 0.2939, 0.3463], ["O", "2c", 0.7841, 0.2918, 0.8473]], "relaxed_in": "r²SCAN", "starting_structure": "a calculated one from the Open Quantum Materials Database"}, "ground_state": {"method": "r²SCAN", "program": "dft", "energy_above_hull_meV_per_atom": 81, "band_gap_eV": 2.27, "magnetic_order": "none"}, "notes_on_the_results": {"notes": ["Spin–orbit coupling doesn't change the gap in r²SCAN on this structure, and so is taken not to change HSE06's."]}, "run_times": {"this_property": ["HSE06 single point with band energies (19 atoms, 54 k-points, bands at 7 k-points): 34 s on 16 vCPUs (AMD EPYC).", "r²SCAN+SOC single point with band energies (19 atoms, 54 k-points, with a search for the band edges over many further k-points): 48 s on 16 vCPUs (AMD EPYC).", "Together these used 22 vCPU-minutes.", "Of these, the runs added for a study of the band edges with spin–orbit coupling (methods run: r²SCAN+SOC) used 13 vCPU-minutes.", "A calculation may also rest on runs that weren't added for it."]}}